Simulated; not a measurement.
{"formula": "InMoOF2", "space_group": "P4/mmm", "property": "phonon spectrum", "method": {"name": "harmonic phonons by finite displacements in r²SCAN+U", "program": "Our DFT code for the forces and phonopy 4.13 for the interpolation, with our own scripts for the force constants and sums", "known_error": "In our tests of r²SCAN, 11 of 136 crystals with a measured structure had an imaginary mode, and in 7 crystals whose lowest mode was at 20i to 73i cm⁻¹, VASP's lay within 9 cm⁻¹ of it."}, "notes": ["The force constants are from frozen waves at 7 distinct wavevectors, on a superlattice that is at least 11 Å across.", "The LO–TO splitting is from Born charges and ε∞ found by perturbation theory in our DFT code with PBEsol+U, on the crystal as relaxed in PBEsol+U, with a U of 4.38 eV on Mo, so the longitudinal modes and the highest frequency are less sure than the rest.", "The optical frequencies at Γ are without the shift of the longitudinal modes.", "The zone's boundary is listed only where a wave doubles the cell.", "The dispersion's lines are in the reciprocal axes of the conventional cell, and run from Γ up to the wave that doubles the primitive cell. A point with * is interpolated, which is least sure for the lowest branches, and can make a real mode imaginary. At ζ = 0 the longitudinal modes have their shift for that direction.", "A negative frequency is an imaginary one.", "The remaining notes are on the crystal's structure and ground state.", "The gap in r²SCAN+U may be too narrow, but a U on Mo or W can also open a gap in a crystal that is really a metal.", "r²SCAN+U can choose the wrong magnetic order, or give one to a crystal that really has none."], "caution": "Some of these results are doubtful; see the notes after them.", "values": {"has_imaginary_modes": true, "most_imaginary_frequency_cm-1": -115, "most_imaginary_at": "A", "highest_frequency_cm-1": 734, "optical_frequencies_at_gamma_cm-1": [-67, -67, 100, 167, 167, 206, 213, 225, 225, 428, 428, 497], "highest_longitudinal_frequency_at_gamma_cm-1": 653, "frequencies_at_zone_boundary_cm-1": {"A": [-115, -115, -56, 80, 90, 105, 105, 164, 164, 252, 252, 282, 470, 494, 724], "Z": [-81, -81, 99, 101, 101, 124, 124, 182, 182, 182, 214, 337, 427, 427, 727], "M": [-54, -54, 72, 82, 137, 156, 156, 159, 159, 185, 271, 271, 471, 497, 542], "R": [-22, 29, 75, 85, 112, 125, 136, 167, 188, 249, 268, 280, 427, 484, 726], "X": [-17, 72, 75, 90, 96, 105, 143, 173, 204, 222, 256, 349, 428, 497, 513]}, "dispersion_cm-1": {"(ζ, 0, 0)": {"ζ = 0": [-67, 0, 0, 0, 90, 100, 167, 177, 206, 213, 225, 276, 428, 497, 501], "ζ = 1/8*": [-61, 15, 22, 51, 99, 104, 160, 179, 202, 213, 230, 285, 428, 497, 504], "ζ = 1/4*": [-45, 32, 44, 78, 99, 140, 141, 183, 186, 216, 240, 309, 428, 497, 510], "ζ = 3/8*": [-26, 54, 64, 92, 101, 113, 159, 166, 197, 220, 251, 337, 428, 497, 513], "ζ = 1/2": [-17, 72, 75, 90, 96, 105, 143, 173, 204, 222, 256, 349, 428, 497, 513]}, "(ζ, ζ, 0)": {"ζ = 0": [-67, 0, 0, 0, 90, 100, 167, 177, 206, 213, 225, 276, 428, 497, 501], "ζ = 1/8*": [-59, 31, 50, 57, 99, 103, 166, 173, 202, 207, 227, 298, 434, 497, 503], "ζ = 1/4*": [-53, 59, 66, 85, 101, 150, 164, 167, 189, 191, 238, 315, 449, 497, 514], "ζ = 3/8*": [-53, 26, 71, 87, 117, 161, 163, 167, 173, 185, 260, 287, 464, 497, 532], "ζ = 1/2": [-54, -54, 72, 82, 137, 156, 156, 159, 159, 185, 271, 271, 471, 497, 542]}, "(0, 0, ζ)": {"ζ = 0": [-67, -67, 0, 0, 0, 108, 167, 167, 213, 225, 225, 225, 428, 428, 653], "ζ = 1/8*": [-70, -70, 26, 26, 60, 122, 169, 169, 213, 216, 216, 242, 430, 430, 680], "ζ = 1/4*": [-76, -76, 50, 50, 85, 152, 173, 173, 191, 191, 213, 281, 431, 431, 724], "ζ = 3/8*": [-80, -80, 76, 76, 96, 154, 154, 174, 180, 180, 213, 319, 428, 428, 733], "ζ = 1/2": [-81, -81, 99, 101, 101, 124, 124, 182, 182, 182, 214, 337, 427, 427, 727]}}, "density_of_states": {"bin_width_cm-1": 40, "percent_of_modes": [2, 9, 12, 13, 14, 10, 6, 4, 1, 0, 4, 6, 4, 1, 1, 1, 1, 1, 2], "percent_imaginary": 9.4}, "mean_frequency_cm-1": null, "zero_point_energy_meV_per_atom": null, "vibrational_entropy_J_per_K_mol_atoms": null, "isochoric_heat_capacity_J_per_K_mol_atoms": null}, "structure": {"cell": {"a": 4.263, "c": 4.103}, "sites": [["In", "1a", 0, 0, 0], ["Mo", "1d", 0.5, 0.5, 0.5], ["O", "1c", 0.5, 0.5, 0], ["F", "2e", 0, 0.5, 0.5]], "relaxed_in": "r²SCAN+U (U = 2.7 eV on Mo)", "starting_structure": "a calculated one from the Alexandria database"}, "ground_state": {"method": "r²SCAN+U", "program": "our DFT code", "energy_above_hull_meV_per_atom": 251, "magnetic_order": "antiferromagnetic"}, "notes_on_the_results": {"notes": ["There are imaginary modes at 7 of the 7 wavevectors that were calculated. The lowest calculated mode is 115i cm⁻¹ at A. It has 50% of its kinetic energy on O and 45% on In, and moves the atoms mostly perpendicular to c. O moves furthest. So the crystal would distort at 0 K, unless zero-point motion prevents it. Heat can make such a structure stable, which harmonic phonons can't show.", "The sums over the modes don't count as values, since they need every mode to be real. With every imaginary mode, which is 9.4% of all, taken as a real one of the same size, the sums over the zone give a mean frequency of 222 cm⁻¹, a zero-point energy of 41.3 meV per atom, and at 298 K an entropy of 32.5 and a heat capacity of 22.0 J/(K·mol of atoms). The lowest gap in the spectrum runs from 349 to 427 cm⁻¹.", "The forces are those of its calculated antiferromagnetic order at 0 K.", "The remaining notes are on the crystal's structure and ground state.", "The lowest calculated mixture of competing phases rests on the fitted energy of Mo, with which that metal's compounds are usually off by 0.1 eV for each of its atoms, and seldom by over 0.3. Alloys and other metal-rich compounds of Mo are left out in r²SCAN+U, and one of them might lower the mixture."]}, "run_times": {"this_property": ["Our DFT code, r²SCAN+U single point (10 atoms, 6×6×6 k-mesh, spin-polarised): 21 s on 4 vCPUs (AMD EPYC).", "Our DFT code, r²SCAN+U single point, 26 runs (spin-polarised): from 13 s (10 atoms, 6×6×6 k-mesh) to 41 s (20 atoms, 108 k-points) on 16 vCPUs (AMD EPYC), summing to 10 min.", "Our DFT code, PBEsol+U single point (10 atoms, 75 k-points, spin-polarised): 7 s on 4 vCPUs (AMD EPYC).", "Our DFT code, PBEsol+U relaxation (10 atoms, 75 k-points, spin-polarised, 6 steps): 11 s on 4 vCPUs (AMD EPYC).", "Our DFT code, PBEsol+U relaxation (10 atoms, 7×7×7 k-mesh, spin-polarised, 2 steps): 8 s on 16 vCPUs (AMD EPYC).", "Our DFT code, PBEsol+U single point with band energies (10 atoms, 7×7×7 k-mesh, bands at 96 k-points, spin-polarised): 12 s on 16 vCPUs (AMD EPYC).", "Our DFT code, PBEsol+U single point with band energies, 2 runs (10 atoms, 7×7×7 k-mesh, spin-polarised): 13 s (bands at 18 k-points) and 18 s (bands at 24 k-points) on 4 vCPUs (AMD EPYC).", "Our DFT code, PBEsol+U DFPT permittivity and Born charges with their ground state (10 atoms, 144 k-points, further k-points of its own for the field's response, spin-polarised): 22 s on 16 vCPUs (AMD EPYC).", "phonopy, phonon spectrum and thermal properties from given force constants (5 atoms): 3 s on 4 vCPUs (AMD EPYC).", "phonopy, phonon density of states from given force constants (5 atoms): 2 s on 4 vCPUs (AMD EPYC).", "phonopy, phonon dispersion from given force constants (5 atoms): 2 s on 4 vCPUs (AMD EPYC).", "Together these used 2.9 vCPU-hours."]}}